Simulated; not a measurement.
{"formula": "CdBe4Te5", "space_group": "I-4m2", "property": "Seebeck coefficient against doping and temperature", "of": {"carriers": "electrons"}, "method": {"name": "Boltzmann equation at a constant relaxation time, on r²SCAN's bands with spin–orbit coupling and without rVV10", "program": "The DFT code and BoltzTraP2 26.3.1", "known_error": "In our only tests with gaps over 1 eV in r²SCAN, on three oxides and TiCoSb, whose gaps reach 2.2 eV, it fell short of all 14 measured coefficients, typically by a third. Our checks add no k-points between the lines that a note describes, so a value can occasionally be off by several times what they show, above all where many bands cross near an edge, as in a supercell."}, "notes": ["Each mass is that of one parabolic band with as many electrons and the same conductivity or Seebeck coefficient.", "The values without an axis are for grains of all orientations side by side.", "While one sign of carrier conducts, the coefficient depends on how the relaxation time changes with energy, and not on its length. The second set of values has scattering in proportion to the density of states, which in doped crystals missed measurements by more, nearly always falling short, and sometimes had the wrong sign.", "The highest power factor is sought among the dopings of 10¹⁷ to 10²¹ per cm³ that give the coefficient the carriers' own sign, and leave the Fermi level within 0.5 eV of the gap.", "Doping only moves the Fermi level in the static crystal's bands, which is crude at 10²¹ per cm³. Phonon drag and polarons are left out, and whether the crystal can be so doped or so heated isn't calculated.", "The remaining notes are on the crystal's structure and ground state.", "The gap in r²SCAN+rVV10 is typically 20 to 30% too narrow, by our tests.", "With spin–orbit coupling a gap in r²SCAN+rVV10 is usually too narrow, so it needn't be nearer the real one than the gap without."], "structure": {"cell": {"a": 4.074, "c": 29.612}, "sites": [["Cd", "2a", 0, 0, 0], ["Be", "4e", 0, 0, 0.2033], ["Be", "4e", 0, 0, 0.3905], ["Te", "2c", 0, 0.5, 0.25], ["Te", "4f", 0, 0.5, 0.0637], ["Te", "4f", 0, 0.5, 0.6565]], "relaxed_in": "r²SCAN+rVV10", "starting_structure": "a calculated one, made by putting other elements into a structure from the Materials Project or the Crystallography Open Database and relaxing it with the learned potential PET-OMat"}, "values": {"net_doping_per_cm3": [1e+18, 1e+19, 1e+20, 1e+21], "seebeck_coefficient_microvolt_per_K": {"300 K": [-458, -266, -138, -45], "600 K": [-607, -411, -234, -87], "900 K": [-679, -481, -290, -121]}, "seebeck_coefficient_with_scattering_by_density_of_states_microvolt_per_K": {"300 K": [-401, -206, -26, -29], "600 K": [-499, -302, -123, -51], "900 K": [-572, -375, -189, -67]}, "seebeck_coefficient_by_axis_microvolt_per_K": {"a": {"300 K": [-452, -259, -124, -46], "600 K": [-592, -397, -221, -87], "900 K": [-669, -472, -282, -121]}, "c": {"300 K": [-685, -503, -280, -44], "600 K": [-716, -517, -306, -87], "900 K": [-729, -530, -328, -121]}}, "conductivity_over_relaxation_time_1e18_per_ohm_m_s": {"300 K": [0.062, 0.61, 5.1, 40], "600 K": [0.049, 0.49, 4.5, 39], "900 K": [0.043, 0.43, 4.2, 37]}, "conductivity_over_relaxation_time_by_axis_1e18_per_ohm_m_s": {"a": {"300 K": [0.091, 0.89, 7.0, 46], "600 K": [0.065, 0.64, 5.8, 45], "900 K": [0.054, 0.54, 5.1, 44]}, "c": {"300 K": [0.0051, 0.056, 1.4, 28], "600 K": [0.017, 0.17, 2.0, 26], "900 K": [0.022, 0.22, 2.3, 24]}}, "undoped_seebeck_coefficient_microvolt_per_K": {"900 K": null}, "undoped_seebeck_coefficient_with_scattering_by_density_of_states_microvolt_per_K": {"900 K": 235}, "undoped_seebeck_coefficient_by_axis_microvolt_per_K": {"a": {"900 K": -108}, "c": {"900 K": null}}, "undoped_conductivity_over_relaxation_time_1e18_per_ohm_m_s": {"900 K": 4.3e-05}, "undoped_conductivity_over_relaxation_time_by_axis_1e18_per_ohm_m_s": {"a": {"900 K": 5.3e-05}, "c": {"900 K": 2.3e-05}}, "undoped_carriers_of_each_sign_per_cm3": {"900 K": 530000000000000.0}, "fermi_level_above_the_conduction_band_bottom_eV": {"300 K": [-0.07, -0.01, 0.08, 0.26], "600 K": [-0.22, -0.1, 0.04, 0.25], "900 K": [-0.39, -0.21, -0.02, 0.23]}, "conductivity_mass_in_electron_masses": {"300 K": [0.45, 0.46, 0.55, 0.71], "600 K": [0.58, 0.58, 0.62, 0.73], "900 K": [0.65, 0.65, 0.67, 0.76]}, "seebeck_mass_in_electron_masses": {"300 K": [0.76, 0.78, 1.2, 1.5], "600 K": [1.2, 1.2, 1.4, 1.5], "900 K": [1.4, 1.4, 1.5, 1.5]}, "highest_power_factor_over_relaxation_time_1e10_W_per_m_K2_s": {"300 K": 13, "600 K": 34, "900 K": 56}, "doping_at_that_power_factor_per_cm3": {"300 K": 3e+20, "600 K": 4e+20, "900 K": 7e+20}, "seebeck_coefficient_at_that_power_factor_microvolt_per_K": {"300 K": -101, "600 K": -137, "900 K": -150}, "gap_of_these_bands_eV": 1.9}, "ground_state": {"method": "r²SCAN+rVV10", "program": "dft", "energy_above_hull_meV_per_atom": 34, "magnetic_order": "none"}, "notes_on_the_results": {"notes": ["The bands have a gap of 1.90 eV, against a gap of 2.15 eV without spin–orbit coupling.", "The sums count the calculated bands' states within 1.2 eV of the band edges, with BoltzTraP2's limit on the Fermi function's argument (fd._FD_XMAX) set to 60. For the second set, our script finds the mean squared velocity at each energy in bins of 0.005 meV, on up to eight randomly shifted k-meshes.", "BoltzTraP2 interpolated the bands from 298 k-points that symmetry leaves distinct, and misses further points near the edges by about 2 meV. The crystal's lattice planes lie up to 14.8 Å apart, so each k-point near a band edge was put on a line of 12 across the zone, at right angles to those planes. As a check, the sums were repeated with lines of half as many, and with a Fourier series that is smoother from one line to the next, each time with other random shifts. That changes the given tables of Seebeck coefficients and conductivities by 5% or less, with a coefficient's size taken as at least 86 μV/K and at most 500. Any that it changes by over 5%, or doesn't give, is null, as is an axis's coefficient wherever its conductivity is. So is any mass or power factor that rests on one, or itself changes by over 10%, or whose best doping isn't settled.", "The undoped values hang on the gap, and the coefficient above all on the assumption that electrons and holes have the same relaxation time. At 900 K they hold only for a perfect crystal, since a real one's defects can outnumber so few carriers. At 300 and 600 K so few carriers cross the gap that they aren't given."]}, "run_times": {"this_property": ["r²SCAN single point, 2 runs (10 atoms): 5 s (49 k-points) and 9 s (243 k-points) on 4 vCPUs.", "r²SCAN single point with band energies, 2 runs (10 atoms, 49 k-points): 5 s (bands at 9 k-points) and 26 s (bands at 33 k-points) on 4 vCPUs (Intel Xeon).", "r²SCAN+SOC single point with band energies, 3 runs (10 atoms, 49 k-points): from 12 s (bands at 34 k-points) to 31 s (bands at 99 k-points) on 16 vCPUs (AMD EPYC), summing to 58 s.", "r²SCAN+SOC single point with band energies (10 atoms, 49 k-points, bands at 173 k-points): 3.6 min on 16 vCPUs (Intel Xeon).", "BoltzTraP2, band interpolation and Boltzmann transport, 3 runs (10 atoms, 18 bands): from 24 s (298 irreducible k-points) to 28 s (187 irreducible k-points) on 4 vCPUs (AMD EPYC), summing to 79 s.", "Together these used 81 vCPU-minutes."]}}